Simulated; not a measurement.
{"formula": "DyAl", "space_group": "Pm-3m", "property": "relaxed structure and formation energy", "method": {"name": "r²SCAN", "program": "our DFT code", "known_error": "On compounds of trivalent lanthanides with 4f in the core in our tests, it missed measured volumes by 1.5% and five formation enthalpies by 0.1 eV per atom on average. Its competing phases and elements may have used any of our builds. Put on one zero, their energies agreed within 0.13 meV per atom in nine of ten, but about one magnetic run in fifty ended in another state."}, "notes": ["A learned potential took the relaxation's first steps, and DFT finished it. No distortion of lower symmetry was looked for, except any that an order of spins or orbitals brings, so the crystal may be unstable against one.", "The hull is built from a list of measured and predicted phases of these elements, in the same method. Most of those were relaxed by a learned potential and then loosely by DFT, which in a few left the potential's cell as it was.", "The states at the Fermi level are averaged over about 0.1 eV.", "A real form can lie above another if it is made at high pressure or temperature. DFT can also misrank two forms, as r²SCAN puts rutile above anatase, and hcp Co above bcc.", "Dy is calculated as trivalent, with its 4f electrons held in the core, so their moment and levels are left out. Its PAW file is pslibrary's, regenerated with an added f projector that was set by agreement with VASP."], "structure": {"cell": {"a": 3.583}, "sites": [["Dy", "1a", 0, 0, 0], ["Al", "1b", 0.5, 0.5, 0.5]], "relaxed_in": "r²SCAN", "before_relaxation": {"source": "a calculated one from the Materials Project", "space_group": "Pm-3m", "cell": {"a": 3.584}, "sites": [["Dy", "1a", 0, 0, 0], ["Al", "1b", 0.5, 0.5, 0.5]]}}, "values": {"formation_energy_eV_per_atom": -0.441, "energy_above_hull_meV_per_atom": 37, "band_gap_eV": 0.0, "states_at_fermi_level_per_eV_per_atom": 0.31, "unenhanced_sommerfeld_coefficient_mJ_per_K2_per_mol_of_atoms": 0.73, "density_g_per_cm3": 6.84, "volume_Å3_per_atom": 23.0, "magnetic_order_without_4f_moments": "none", "dimensions_of_bonding": 3, "is_polar": false, "nearest_neighbours_Å": {"Dy–Al": 3.1}, "neighbours": {"Dy": "8 Al at 3.10 Å and 6 Dy at 3.58 Å", "Al": "8 Dy at 3.10 Å [cube]"}, "shortest_distances_of_other_pairs_Å": {"Al–Al": 3.58}, "lowest_mixture_of_other_formulas": [{"formula": "Dy2Al", "space_group": "Pnma", "share_of_atoms": 0.5, "formation_energy_eV_per_atom": -0.337, "structure_is_from": "the Materials Project"}, {"formula": "DyAl2", "space_group": "Fd-3m", "share_of_atoms": 0.5, "formation_energy_eV_per_atom": -0.585, "structure_is_from": "the Materials Project"}], "energy_above_that_mixture_meV_per_atom": 20}, "measured": ["Measured on DyAl (rhombic, Pbcm): density 6.783 g/cm³ (X-ray density).", "Measured on DyAl (cubic): density 6.298 g/cm³ (X-ray density)."], "notes_on_the_results": {"notes": ["The formation energy is relative to hcp Dy (with weak ferromagnetic 5d moments in r²SCAN; another order or stacking of that metal may lie slightly lower) and fcc Al.", "The crystal lies 37 meV per atom above another structure of this formula, one from the Materials Project in space group Pbcm. That structure has a formation energy of −0.478 eV per atom and 23.1 Å³ per atom, and is listed with 16 atoms in its primitive cell. On its own mesh of k-points, that structure's gap is zero in r²SCAN. The Materials Project or the COD lists a sample in that space group.", "The relaxed crystal is itself among the listed phases, one from the Materials Project, and the Materials Project or the COD lists a sample in its space group.", "Formation energies here have false steps from one lanthanide to the next. The energy above the hull mostly cancels these steps. These calculations overstate the lanthanides' contraction.", "No lower state came from starting with parallel spins.", "In r²SCAN the crystal came out without moments, but a metal with much Dy can have a lower state with weak 5d moments, as the element has. Its formation energy, and any height above the hull, would then be slightly too high."]}, "run_times": {"relaxation_and_ground_state": ["The learned potential PET-OMat, first guess at the structure, which DFT may not use (2 atoms): 14 s on 4 vCPUs (Intel Xeon).", "Our DFT code, r²SCAN single point, 4 runs (2 atoms): from 5 s (256 k-points, spin-polarised) to 6 s (1,372 k-points, spin-polarised, light settings) on 4 vCPUs (AMD EPYC), summing to 21 s.", "Our DFT code, r²SCAN relaxation, 2 runs (2 atoms, 4 steps): 8 s (2,048 k-points) and 10 s (4,394 k-points) on 4 vCPUs (AMD EPYC).", "Our DFT code, r²SCAN single point with band energies (2 atoms, 11×11×11 k-mesh, bands at 176 k-points): 6 s on 4 vCPUs (AMD EPYC).", "Together these used 3.9 vCPU-minutes."]}}